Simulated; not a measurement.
{"property": "formation energy and charge levels of a defect in a 2D semiconductor or insulator", "host": "monolayer PdSe₂ (pentagonal)", "formula": "PdSe2", "defect": "an adatom of Na", "symbol": "Na_ad", "series": ["Adatoms on monolayer PdSe₂, with what is put in changing", "Monolayers with Na as an adatom, with the host changing"], "method": "Plane-wave PAW DFT in our DFT code, on a free-standing monolayer that repeats only in its plane, with no symmetry and no vibrations. r²SCAN+rVV10 made 102 rough relaxations in a cell of 48 sites at one k-point, from different sites, remade bonds, random moves and net spins, and from the lowest neutral shapes among 120 relaxations in a learned potential. The search had no starts from the learned potential PET-MAD. In 3,051 other cases its starts gave a neutral form over 0.1 eV (4% of a typical gap) below the other first starts' in 1.0%, and such a form of another defect in 2.4%. That test covered only neutral states. r²SCAN+rVV10 relaxed the lowest few at each charge in the main cell of 72 sites at Γ, and HSE06, which has no dispersion here, relaxed the lowest few of those, and each charge's shape at the next. r²SCAN+rVV10 also tried HSE06's lowest. rev-vdW-DF2 relaxed only r²SCAN+rVV10's lowest, or failing that HSE06's. Each of these three functionals has its own lattice, which is held. Forces were brought under 0.025 eV/Å. The charges from −2 to +2 were tried. The screened hybrid is a single point on HSE06's structure. It is r²SCAN with a share of exact exchange that follows the sheet's calculated screening, from 7% at short range to 100% at long range. Spin–orbit coupling is only in the values that name it, which are single points with any moment along the normal. Each listed charge's lowest state in the main cell was tested by our DFT code's search for lower electronic states. A charged cell is corrected to a lone defect by our own form of the dielectric-slab correction (after Komsa and others, Phys. Rev. X 4, 031044), with r²SCAN+rVV10's static polarisabilities and the far atoms' potentials.", "lab_check_and_known_error": "This kind missed its lab check for levels, sites and ionisation energies, and passed it for the type of doping. The levels were measured by tunnelling in Mo and W dichalcogenides on substrates, while these sheets are free, and are themselves uncertain by 0.1 to 0.35 eV. With spin–orbit shifts added, HSE06's one-electron levels missed 21 measured depths by 0.30 eV on average (14% of the gap, against a mark of 10%), mostly by being shallower, and ordered 87% of clearly different pairs rightly. Its charge transition levels missed 12 by 0.29 eV (15%), the screened hybrid's by 0.27 (14%), and both ordered only 55% rightly. HSE06 had the measured type of doping in 24 of 26 cases, and the site, shape or spin in 10 of 14, some of them measured on thicker crystals, and two hosts' ionisation energies missed by 3% on average. Before doubtful measurements were set aside those were 25 of 29, 10 of 15 and, for three hosts, 6%. No formation energy was checked against a measurement. In r²SCAN+rVV10, and mostly in Mo and W dichalcogenides, a cell about twice as large moved formation energies and levels by 0.02 eV on average (under 1% of the mean energy or gap), though a shallow carrier's can move by 0.2. In that functional VASP repeated 49 formation energies to 0.02 eV on average (0.7% of their mean size), and 99 levels to under 0.01 eV (0.3% of the gap). In 59 cases from across this kind, a search with three times the starts found an HSE06 state that was over 0.1 eV lower (4% of a typical gap) at 10 of 195 charges, by up to 0.85 eV, though at none in a Mo or W dichalcogenide.", "definitions": "A defect counts as named while its guests stay near their sites and no other atom leaves its own by most of a bond. Other defects of the same atoms, such as swaps, weren't searched in full. Charge transition levels are thermodynamic, between the lowest shapes and spins found at each charge, and include the weakly screened energy of charging a sheet in vacuum. Of the band gaps, only the screened hybrid's and G₀W₀'s have that energy too, so a level just beyond another method's edge (a negative depth) can be inside a free sheet's gap. The screened hybrid's depths can be a few tenths of an eV too large, as its gap is mostly wider than G₀W₀'s and lacks spin–orbit coupling. A substrate or a dielectric would narrow the gap, and make donors and acceptors shallower. A carrier spreads over the cell if its mean weight on the outer half of the atoms is over 60% of that on all. A charge that is only such a carrier isn't counted, and a method that doesn't hold a charge has no value for its levels. A defect that is positive at mid-gap acts as a donor, and one that is negative as an acceptor, while a neutral one may still be a deep trap. There two charges are given where a level lies within 0.1 eV, and a neutral defect's spread carrier counts as given up. The screening length is 2π times the in-plane polarisability. One-electron levels are Kohn–Sham eigenvalues above that method's valence band, aligned by the far atoms with no charge correction. They're among the ten bands on either side of the last filled one, less those that spread over the cell. Without spin or spin–orbit coupling each holds two electrons. HSE06's solid reservoirs have r²SCAN+rVV10's cells, which are scaled to its own minimum unless they hold layers, chains or molecules. In a limit that is rich in one of the host's elements, the monolayer sets the other's, and no further compound is considered. A method in which the monolayer is unstable against its elements has no such limits. Heights count from the bent sheet, and nearest atoms are in Å from the defect's middle, with z along the normal. Moments are Hirshfeld's. A small v is a vacancy.", "notes": ["HSE06 suits metals poorly, so its formation energies that rest on metallic Pd are less sure, though the levels don't rest on that. In HSE06, r²SCAN+rVV10 and rev-vdW-DF2 that metal has a cohesion of about 3.0, 4.4 and 4.0 eV an atom.", "At the charge +2, r²SCAN+rVV10 didn't hold a further hole at the defect.", "In r²SCAN+rVV10 the level to the charge -2 lies well inside the conduction band, and isn't listed."], "host_values": {"lattice_constants_Å": {"HSE06": [5.681, 5.846], "r²SCAN+rVV10": [5.642, 5.846], "rev-vdW-DF2": [5.678, 5.882]}, "bonds_in_HSE06_Å": {"Se–Se": [2.37], "Pd–Se": [2.43, 2.44]}, "band_gap_eV": {"HSE06": 2.21, "screened hybrid": 2.8, "r²SCAN+rVV10": 1.61, "rev-vdW-DF2": 1.39, "r²SCAN+rVV10 with spin–orbit coupling": 1.6, "G₀W₀ from r²SCAN, on HSE06's structure": 2.54}, "valence_band_from_the_vacuum_eV": {"HSE06": -5.97, "screened hybrid": -6.3, "r²SCAN+rVV10": -5.61, "rev-vdW-DF2": -5.6, "r²SCAN+rVV10 with spin–orbit coupling": -5.61}, "static_screening_length_in_r²SCAN+rVV10_Å": 28.5, "formation_energy_eV_per_formula_unit": {"HSE06": -1.3, "r²SCAN+rVV10": -0.51, "rev-vdW-DF2": -0.38}}, "formation_energy_when_neutral_eV": {"from bcc Na": {"HSE06": -0.4, "r²SCAN+rVV10": -0.68, "rev-vdW-DF2": -0.56}}, "energy_released_as_the_free_neutral_atom_joins_the_sheet_eV": {"HSE06": 1.45, "r²SCAN+rVV10": 1.81, "rev-vdW-DF2": 1.58}, "charge_with_the_Fermi_level_at_mid_gap": {"HSE06": "+1", "screened hybrid": "+1", "r²SCAN+rVV10": "+1 or 0", "rev-vdW-DF2": "+1 or 0"}, "charges_stable_within_the_gap": {"HSE06": [1, 0, -1], "screened hybrid": [1, 0, -1]}, "charge_transition_levels": [{"transition": "(+1/0)", "from_the_vacuum_eV": {"HSE06": -4.64, "screened hybrid": -4.76, "r²SCAN+rVV10": -4.74, "rev-vdW-DF2": -4.82, "r²SCAN+rVV10 with spin–orbit coupling": -4.74}, "above_the_valence_band_eV": {"HSE06": 1.33, "screened hybrid": 1.54, "r²SCAN+rVV10": 0.87, "rev-vdW-DF2": 0.77, "r²SCAN+rVV10 with spin–orbit coupling": 0.86}, "below_the_conduction_band_eV": {"HSE06": 0.88, "screened hybrid": 1.26, "r²SCAN+rVV10": 0.74, "rev-vdW-DF2": 0.62, "r²SCAN+rVV10 with spin–orbit coupling": 0.74}}, {"transition": "(0/-1)", "from_the_vacuum_eV": {"HSE06": -4.0, "screened hybrid": -4.03, "r²SCAN+rVV10": -4.03, "rev-vdW-DF2": -4.19, "r²SCAN+rVV10 with spin–orbit coupling": -4.02}, "above_the_valence_band_eV": {"HSE06": 1.97, "screened hybrid": 2.27, "r²SCAN+rVV10": 1.59, "rev-vdW-DF2": 1.41, "r²SCAN+rVV10 with spin–orbit coupling": 1.58}, "below_the_conduction_band_eV": {"HSE06": 0.24, "screened hybrid": 0.53, "r²SCAN+rVV10": 0.02, "rev-vdW-DF2": -0.01, "r²SCAN+rVV10 with spin–orbit coupling": 0.02}}], "agreement_of_the_methods": "HSE06, r²SCAN+rVV10 and rev-vdW-DF2 agree on the sign of the formation energy from the elements, and span 0.28 eV, or 41% of the largest. HSE06, screened hybrid, r²SCAN+rVV10 and rev-vdW-DF2 agree on its charge at mid-gap, though a level lies close to there. From the vacuum, the 4 functionals' (+1/0) levels span 0.18 eV, or 8% of HSE06's gap. From the vacuum, the 4 functionals' (0/-1) levels span 0.19 eV, or 9% of HSE06's gap.", "states": [{"charge": 1, "method": "HSE06", "net_spin_μB": 0, "structure": "One Na lies 1.53 Å beyond the sheet's outer plane of atoms, in a hollow, with 3 Se at 2.99, 3.01 and 3.13 Å and 2 Pd at 3.08 and 3.14 Å.", "Bader_charges_e": ["Na +0.90"], "one_electron_levels_in_the_gap_eV": {"HSE06": ["2.08 (×2): empty, 57% on Se, 42% on Pd", "2.21: empty, 61% on Se, 37% on Pd"], "r²SCAN+rVV10 with spin–orbit coupling": ["1.48 (×4): empty"]}, "charge_correction_eV": 0.8, "nearest_atoms": ["Na 0.00 0.00 2.22", "Se 2.34 1.01 0.66", "Se -1.75 -1.91 0.69", "Pd -1.14 1.71 -0.06", "Se -0.51 -0.53 -0.82", "Pd 1.73 -1.23 -0.09"]}, {"charge": 0, "method": "HSE06", "net_spin_μB": 1, "structure": "One Na lies 1.33 Å beyond the sheet's outer plane of atoms, in a hollow, with 3 Se at 2.84 and 3.03 (×2) Å and 2 Pd at 3.02 Å. Of the host's atoms, these have drawn apart: Se–Se from 2.37 to 2.94 Å. The sheet bends by 0.2 Å across the cell.", "largest_moments_μB": ["Se 0.42", "Se 0.42"], "Bader_charges_e": ["Na +0.88"], "one_electron_levels_in_the_gap_eV": {"HSE06": ["0.85: up, filled, 84% on Se, 15% on Pd"], "r²SCAN+rVV10 with spin–orbit coupling": ["0.79: filled", "1.57: empty"]}, "nearest_atoms": ["Na 0.00 0.00 2.02", "Se 1.82 -1.97 1.09", "Pd -1.81 -1.14 -0.11", "Pd 1.01 1.79 -0.20", "Se 0.37 -0.44 -0.96", "Se -2.42 1.10 0.56", "Se 3.18 1.05 0.66"], "next_states_found": [{"higher_by_eV": {"HSE06": 0.13}, "net_spin_μB": 1, "structure": "One Na lies 1.36 Å beyond the sheet's outer plane of atoms, in a hollow, with 2 Pd at 2.84 and 3.19 Å and 3 Se at 2.97, 3.02 and 3.05 Å. The sheet bends by 0.2 Å across the cell."}, {"higher_by_eV": {"HSE06": 0.13}, "net_spin_μB": 1, "structure": "One Na lies 1.55 Å beyond the sheet's outer plane of atoms, with 2 Pd at 2.86 and 3.51 Å and 4 Se at 2.96, 3.09, 3.20 and 3.25 Å. Of the host's atoms, these have drawn apart: Se–Se from 2.37 to 2.83 Å. The sheet bends by 0.2 Å across the cell."}]}, {"charge": -1, "method": "HSE06", "net_spin_μB": 0, "structure": "One Se lies 0.89 Å outwards and 0.59 Å sideways from a site of Se, with 2 Pd at 2.45 and 2.48 Å and 1 Na at 2.73 Å. From it, that site's other neighbours are 1 Se at 3.91 Å. One Na lies 1.10 Å beyond the sheet's outer plane of atoms, with 4 Se at 2.73, 2.92, 3.25 and 3.38 Å and 2 Pd at 2.85 and 3.04 Å. The sheet bends by 0.5 Å across the cell.", "Bader_charges_e": ["Se -0.57", "Na +0.84"], "one_electron_levels_in_the_gap_eV": {"HSE06": ["0.07: filled, 71% on Se, 29% on Pd", "0.34: filled, 75% on Se, 20% on Pd, 5% on Na", "0.83: filled, 82% on Se, 17% on Pd"], "r²SCAN+rVV10 with spin–orbit coupling": ["0.06 (×2): filled", "0.31 (×2): filled", "0.78 (×2): filled"]}, "charge_correction_eV": 0.65, "nearest_atoms": ["Se 1.02 -0.91 1.83", "Na -1.02 0.91 1.81", "Pd 0.04 -2.87 0.68", "Pd 2.75 -0.01 0.35", "Se -0.90 0.82 -1.11", "Pd -3.01 0.13 -0.08", "Pd -0.19 2.99 -0.24", "Se 2.24 -3.67 1.25", "Se -2.07 -2.08 -0.35", "Se 1.92 2.23 0.78", "Se -3.59 2.39 0.49", "Se 3.29 -2.26 -0.34"], "next_states_found": [{"higher_by_eV": {"HSE06": 0.53}, "net_spin_μB": 2, "structure": "One Na lies 1.33 Å beyond the sheet's outer plane of atoms, with 4 Se at 2.82, 3.05, 3.09 and 3.14 Å and 2 Pd at 2.86 and 3.21 Å. Of the host's atoms, these have drawn apart: Se–Se from 2.37 to 2.86 Å and Se–Se from 2.37 to 2.94 Å. The sheet bends by 0.3 Å across the cell."}]}], "lowest_neutral_shapes_of_the_search": [{"method": "r²SCAN+rVV10, roughly, in the small cell", "above_the_lowest_eV": 0.0, "net_spin_μB": 1, "structure": "One Na lies 1.33 Å beyond the sheet's outer plane of atoms, in a hollow, with 3 Se at 2.84, 2.99 and 3.04 Å and 2 Pd at 2.99 and 3.01 Å. Of the host's atoms, these have drawn apart: Se–Se from 2.39 to 2.95 Å. The sheet bends by 0.2 Å across the cell."}, {"method": "r²SCAN+rVV10, roughly, in the small cell", "above_the_lowest_eV": 0.11, "net_spin_μB": 1, "structure": "One Na lies 1.50 Å beyond the sheet's outer plane of atoms, with 2 Pd at 2.85 and 3.39 Å and 4 Se at 2.96, 3.11, 3.16 and 3.18 Å. Of the host's atoms, these have drawn apart: Se–Se from 2.39 to 2.84 Å."}], "run_times": ["r²SCAN+rVV10 single point in our DFT code (48 atoms): 26 s on 4 vCPUs (AMD EPYC).", "r²SCAN+rVV10 rough relaxations of the search, up to eight in turn, in our DFT code, 21 runs (49 atoms): 125 to 3,191 s each on 4 vCPUs (AMD EPYC 9755).", "relaxations with a learned potential, and not DFT (49 atoms): 3 s on one shared H100.", "r²SCAN+rVV10 single point in our DFT code, 5 runs (72 to 73 atoms): 30 to 111 s each on 16 vCPUs (AMD EPYC, AMD EPYC 9755, Intel Xeon 6975P-C).", "r²SCAN+rVV10 relaxation in our DFT code, 14 runs (73 atoms): 83 to 773 s each on 16 vCPUs (AMD EPYC 9755, Intel Xeon 6975P-C).", "HSE06 single point in our DFT code (72 atoms): 16 s on one H200.", "HSE06 relaxation in our DFT code, 9 runs (73 atoms): 12 to 29 s each on one H100.", "HSE06 search for a lower electronic state in our DFT code, 3 runs (73 atoms): 32 to 53 s each on one H100.", "r²SCAN+rVV10 search for a lower electronic state in our DFT code, 3 runs (73 atoms): 201 to 291 s each on 16 vCPUs (AMD EPYC 9755, Intel Xeon 6975P-C).", "screened hybrid single point in our DFT code (72 atoms): 26 s on one H200.", "screened hybrid single point with a search for a lower electronic state in our DFT code, 3 runs (73 atoms): 36 to 72 s each on one H100.", "rev-vdW-DF2 single point in our DFT code (72 atoms): 23 s on 16 vCPUs (AMD EPYC).", "rev-vdW-DF2 relaxation with a search for a lower electronic state in our DFT code, 3 runs (73 atoms): 78 to 235 s each on 16 vCPUs (AMD EPYC 9755).", "r²SCAN+rVV10 spin–orbit single point in our DFT code (72 atoms): 11 s on one H200.", "r²SCAN+rVV10 spin–orbit single point with a search for a lower electronic state in our DFT code, 3 runs (73 atoms): 17 to 27 s each on one H100."]}